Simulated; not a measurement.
{"formula": "Sn2SiS4", "space_group": "P2_1/m", "property": "band gap under pressure", "method": {"name": "r²SCAN+rVV10, from cells of slightly less and more volume with the shape and atoms relaxed, at 0 K", "program": "dft", "known_error": "In our tests of r²SCAN on nine mostly stiff crystals without moments, the gap's dE/d ln V was on average 1.0 eV from the measured one and its dE/dP 7 meV per GPa, though a soft crystal's error per GPa can be many times that."}, "notes": ["Its molecules, chains or layers are only weakly bound to one another, so the modulus, and any slope per GPa, is rough.", "The slopes leave out spin–orbit coupling, which can change them.", "The remaining notes are on the crystal's structure and ground state.", "The gap in r²SCAN+rVV10 is typically 20 to 30% too narrow, by our tests."], "caution": "Some of these results are doubtful; see the notes after them.", "values": {"gap_slope_with_pressure_meV_per_GPa": -107, "gap_slope_with_log_volume_eV": 2.38, "least_direct_gap_slope_with_log_volume_eV": null, "hydrostatic_bulk_modulus_GPa": 22.2}, "structure": {"cell": {"a": 6.469, "b": 6.467, "c": 8.482, "beta": 107.96}, "sites": [["Sn", "2e", 0.2197, 0.25, 0.4392], ["Sn", "2e", 0.2707, 0.25, 0.9376], ["Si", "2e", 0.6928, 0.25, 0.2803], ["S", "2e", 0.86, 0.25, 0.539], ["S", "2e", 0.9292, 0.25, 0.1537], ["S", "4f", 0.4761, 0.502, 0.2056]], "relaxed_in": "r²SCAN+rVV10", "starting_structure": "a calculated one from the Alexandria database"}, "ground_state": {"method": "r²SCAN+rVV10", "program": "dft", "energy_above_hull_meV_per_atom": 30, "band_gap_eV": 1.6, "band_gap_with_spin_orbit_eV": 1.58, "magnetic_order": "none"}, "notes_on_the_results": {"notes": ["With 2% less and more volume (steps of 0.02 in ln V), and the shape and atoms relaxed, the pressure changes by +0.48 and −0.41 GPa, which is a bulk modulus of 22.2 GPa. Each 1% of volume changes a by 0.38%, b by 0.20% and c by 0.40%, and the angles too.", "The r²SCAN+rVV10 gap changes by −50 meV when squeezed and by +46 meV when stretched, so dE/d ln V is 2.38 eV and dE/dP is −107.3 meV per GPa.", "The least direct gap changes by −25 meV when squeezed and by +14 meV when stretched. Those make no single slope. The squeezed side alone gives a dE/d ln V of 1.23 eV and the stretched side 0.71, and neither counts as a result.", "A small strain leads to a lower energy, so the structure may be unstable, and these results are for it with its symmetry kept.", "The remaining notes are on the crystal's structure and ground state.", "Another structure of this formula, one built by analogy with a form of Pb₂SiSe₄, in space group P2_1/c, lies 26 meV per atom below the crystal."]}, "run_times": {"this_property": ["r²SCAN+rVV10 relaxation in a fixed cell, 9 runs (14 atoms, 120 k-points): from 10 s (4 steps) to 35 s (6 steps) on 16 vCPUs, summing to 3.5 min.", "r²SCAN+rVV10 single point with band energies, 3 runs (14 atoms, 30 k-points, bands at 52 k-points): 10 to 12 s each on 16 vCPUs (Intel Xeon), summing to 32 s.", "Together these used 65 vCPU-minutes."]}}